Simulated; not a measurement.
{"material": "amorphous AlGaO₃ on Ge", "family": "amorphous insulators on silicon, germanium and other cubic channels", "design": {"channel": "Ge", "host": "Al", "guest": "Ga", "share": 0.5, "nitrogen": 0}, "what": "one periodic stack of amorphous AlGaO₃ and Ge(001), with two interfaces", "formula": "Al30Ga30Ge88O106", "method": "A stack is periodic, with two abrupt interfaces on Ge(001), and has no native oxide, interlayer, hydrogen or fixed charge. The insulator has just enough extra anions to take the electrons of the faces' cut bonds. The insulator was melted and quenched between the faces by the learned potential PET-MAD, with every mass set to 25 u, under restraints that keep the channel whole, its back bonds free of anions, the anions apart and the film unpolarised. Then r²SCAN relaxed it for up to about eight steps at one k-point, with the channel's inner planes held, and lined up the two sides by the potentials at their atoms. The insulator's edges are medians over 6 cells of the glass alone, which PET-MAD quenched and r²SCAN relaxed. They are from PBE0 with 1/ε∞ of exact exchange, in one snapshot of PET-MAD's zero-point and 300 K vibrations. The channel's edges are HSE06's at r²SCAN's lattice, with the valence edge raised as spin–orbit coupling raises r²SCAN's. The code is our DFT code, but for the channel's lattice and spin–orbit shift and the glass's ε∞, which are VASP's.", "check_against_measurements": {"summary": "This method failed its check, against internal photoemission from one group on 12 channels and photoemission from seven groups on silicon. Between channels, a change in the insulator's conduction edge over the channel's valence edge was 0.68 eV off (root mean square), where 0.5 was allowed and predicting no change gives 0.70. A change of insulator was 0.69 eV off for electrons, against 0.64, and 0.87 for holes, against 0.92. Without silica, both were about twice as far off as predicting no change. Against internal photoemission, the conduction edges of insulators other than silica lay 0.5 eV too low on silicon, on average, and 0.5 eV too high on germanium. Barriers for holes were 0.7 eV too high on average, and Al₂O₃'s and HfO₂'s on silicon 0.9 to 2.3 eV too high. Nine of the alloy channels weren't compared, SiGe among them. The channel's gap, which the barrier for electrons subtracts, is unchecked, as are the density, the permittivity and the bonds.", "properties": {}}, "caveats": ["The potential feels no long-range field, and it sets where the ions near the interface end up, and so the interface's dipole. Melting eight pairs again in r²SCAN moved their mean barriers by up to 0.7 eV, and the standard errors leave that out.", "A stack has a gap if r²SCAN gives it over 0.3 eV at its one k-point. The others are averaged in, and the mean is unsound if they are the majority.", "By our own rule, a cell is partly crystallised if its cations' strongest Bragg peak is over half a perfect crystal's. Glassy ones have 0.15 to 0.4 of it, and some lie between.", "The hybrid's gaps of these glasses can miss those of real films by about 2 eV either way. Silica's is 9.9 eV against a measured 8.9 (Afanas'ev and Stesmans, 2000)."], "against_photoemission": "This very pair wasn't compared. In the check's Al₂O₃ on Ge, the insulator's conduction edge over the channel's valence edge is 0.58 eV above one group's measured value, and the barrier for holes is 0.48 eV above what follows from that group's gap of the insulator. This design may miss by another amount.", "this_stack": {"electron_barrier_ev": 1.543, "hole_barrier_ev": 3.666, "r2scan_gap_at_one_k_point_ev": 0.635}, "mean_of_all_stacks": {"electron_barrier_ev": 1.301, "hole_barrier_ev": 3.907, "percent_with_a_gap": 100.0}, "partly_crystallised": false, "strongest_bragg_peak_of_the_cations": 0.211, "mean_atom_of_the_channel_faces": {"bonds_to_insulator_anions": 1.938, "bonds_to_insulator_cations": 0.188, "bonds_along_the_face": 0.0, "share_with_under_four_bonds": 0.062}, "largest_force_left_ev_angstrom": 0.203, "quench_ps": 14.1, "structure_from_learned_potential": {"lattice_angstrom": [[11.361, 0.0, 0.0], [0.0, 11.361, 0.0], [0.0, 0.0, 32.62]], "sites_fractional": [["Ge", 0.9898, 0.9928, 0.437], ["Ge", 0.2418, 0.2839, 0.4267], ["Ge", 0.9714, 0.4737, 0.4341], ["Ge", 0.265, 0.773, 0.4368], ["Ge", 0.4636, 0.0137, 0.4433], ["Ge", 0.7592, 0.269, 0.4339], ["Ge", 0.4606, 0.4705, 0.4248], ["Ge", 0.7984, 0.7601, 0.4479], ["Ge", 0.1135, 0.3926, 0.3841], ["Ge", 0.3598, 0.1301, 0.3911], ["Ge", 0.1207, 0.8759, 0.393], ["Ge", 0.3693, 0.6338, 0.3898], ["Ge", 0.6198, 0.3705, 0.3886], ["Ge", 0.8767, 0.1296, 0.3933], ["Ge", 0.627, 0.8785, 0.4065], ["Ge", 0.8702, 0.6247, 0.393], ["Ge", 0.998, 0.2487, 0.3473], ["Ge", 0.245, 0.9974, 0.3483], ["Ge", 0.999, 0.7471, 0.3495], ["Ge", 0.2504, 0.5098, 0.3456], ["Ge", 0.496, 0.2437, 0.3476], ["Ge", 0.7462, 0.998, 0.3534], ["Ge", 0.5083, 0.7591, 0.3524], ["Ge", 0.7462, 0.5018, 0.3485], ["Ge", 0.125, 0.125, 0.3047], ["Ge", 0.375, 0.375, 0.3047], ["Ge", 0.125, 0.625, 0.3047], ["Ge", 0.375, 0.875, 0.3047], ["Ge", 0.625, 0.125, 0.3047], ["Ge", 0.875, 0.375, 0.3047], ["Ge", 0.625, 0.625, 0.3047], ["Ge", 0.875, 0.875, 0.3047], ["Ge", 0.0, 0.0, 0.2612], ["Ge", 0.25, 0.25, 0.2612], ["Ge", 0.0, 0.5, 0.2612], ["Ge", 0.25, 0.75, 0.2612], ["Ge", 0.5, 0.0, 0.2612], ["Ge", 0.75, 0.25, 0.2612], ["Ge", 0.5, 0.5, 0.2612], ["Ge", 0.75, 0.75, 0.2612], ["Ge", 0.125, 0.375, 0.2177], ["Ge", 0.375, 0.125, 0.2177], ["Ge", 0.125, 0.875, 0.2177], ["Ge", 0.375, 0.625, 0.2177], ["Ge", 0.625, 0.375, 0.2177], ["Ge", 0.875, 0.125, 0.2177], ["Ge", 0.625, 0.875, 0.2177], ["Ge", 0.875, 0.625, 0.2177], ["Ge", 0.0, 0.25, 0.1741], ["Ge", 0.25, 0.0, 0.1741], ["Ge", 0.0, 0.75, 0.1741], ["Ge", 0.25, 0.5, 0.1741], ["Ge", 0.5, 0.25, 0.1741], ["Ge", 0.75, 0.0, 0.1741], ["Ge", 0.5, 0.75, 0.1741], ["Ge", 0.75, 0.5, 0.1741], ["Ge", 0.125, 0.125, 0.1306], ["Ge", 0.375, 0.375, 0.1306], ["Ge", 0.125, 0.625, 0.1306], ["Ge", 0.375, 0.875, 0.1306], ["Ge", 0.625, 0.125, 0.1306], ["Ge", 0.875, 0.375, 0.1306], ["Ge", 0.625, 0.625, 0.1306], ["Ge", 0.875, 0.875, 0.1306], ["Ge", 0.0124, 0.9941, 0.0866], ["Ge", 0.2548, 0.2475, 0.0868], ["Ge", 0.0065, 0.4961, 0.0869], ["Ge", 0.2563, 0.7446, 0.086], ["Ge", 0.5019, 0.9992, 0.0848], ["Ge", 0.7562, 0.2472, 0.0844], ["Ge", 0.511, 0.4901, 0.0869], ["Ge", 0.7444, 0.754, 0.0871], ["Ge", 0.1268, 0.364, 0.0417], ["Ge", 0.3966, 0.1433, 0.0424], ["Ge", 0.1514, 0.8814, 0.041], ["Ge", 0.3843, 0.6129, 0.0459], ["Ge", 0.6307, 0.3681, 0.0385], ["Ge", 0.8988, 0.1268, 0.0435], ["Ge", 0.6212, 0.8705, 0.039], ["Ge", 0.8796, 0.6313, 0.0492], ["Ge", 0.0548, 0.2084, 0.9937], ["Ge", 0.2819, 0.0186, 0.9955], ["Ge", 0.9848, 0.7781, 0.0083], ["Ge", 0.267, 0.4817, 0.001], ["Ge", 0.49, 0.2756, 0.9834], ["Ge", 0.774, 0.9934, 0.0044], ["Ge", 0.5179, 0.7076, 0.9963], ["Ge", 0.7935, 0.4822, 0.0059], ["O", 0.2119, 0.2249, 0.5326], ["Ga", 0.0333, 0.9971, 0.8211], ["O", 0.8765, 0.8939, 0.4514], ["O", 0.7037, 0.8487, 0.5822], ["Al", 0.8855, 0.0262, 0.6967], ["Al", 0.6643, 0.6808, 0.7937], ["O", 0.3769, 0.3894, 0.9788], ["O", 0.1703, 0.5806, 0.7459], ["Al", 0.8111, 0.1171, 0.9197], ["O", 0.0419, 0.4001, 0.5795], ["O", 0.246, 0.2032, 0.6718], ["O", 0.0079, 0.7278, 0.958], ["O", 0.1721, 0.5346, 0.8369], ["O", 0.039, 0.2719, 0.9464], ["Ga", 0.2121, 0.6425, 0.5739], ["O", 0.0291, 0.5373, 0.4781], ["O", 0.879, 0.3246, 0.7547], ["Ga", 0.1645, 0.2927, 0.5823], ["O", 0.8979, 0.9954, 0.9097], ["O", 0.4453, 0.1116, 0.486], ["O", 0.423, 0.7385, 0.9551], ["O", 0.6636, 0.0555, 0.6321], ["Ga", 0.5428, 0.4098, 0.71], ["Al", 0.4439, 0.2459, 0.8667], ["Al", 0.1475, 0.0927, 0.6542], ["O", 0.9174, 0.3858, 0.9997], ["Ga", 0.3624, 0.9337, 0.6749], ["O", 0.6784, 0.1952, 0.4717], ["Al", 0.988, 0.261, 0.784], ["O", 0.8547, 0.2719, 0.607], ["O", 0.0529, 0.6399, 0.5576], ["Al", 0.2855, 0.3505, 0.6641], ["O", 0.7636, 0.7549, 0.9192], ["Ga", 0.601, 0.0711, 0.8517], ["Ga", 0.9182, 0.7226, 0.8348], ["O", 0.154, 0.0937, 0.9793], ["Ga", 0.344, 0.1246, 0.5293], ["O", 0.52, 0.5323, 0.4689], ["O", 0.5964, 0.0823, 0.5536], ["O", 0.8178, 0.5152, 0.9522], ["O", 0.2988, 0.4015, 0.7832], ["O", 0.4833, 0.3316, 0.5345], ["O", 0.4828, 0.7991, 0.5302], ["Al", 0.2093, 0.8279, 0.8673], ["Ga", 0.4349, 0.3105, 0.5882], ["Ga", 0.4052, 0.8157, 0.8209], ["O", 0.8626, 0.3734, 0.4545], ["O", 0.8657, 0.5085, 0.5489], ["O", 0.4847, 0.5514, 0.7046], ["O", 0.5656, 0.2584, 0.6163], ["O", 0.7279, 0.0795, 0.9638], ["O", 0.0112, 0.7186, 0.7868], ["O", 0.0233, 0.4872, 0.9084], ["Al", 0.1943, 0.4271, 0.7444], ["O", 0.0644, 0.3202, 0.8302], ["O", 0.2546, 0.1344, 0.7968], ["Al", 0.7063, 0.3124, 0.8847], ["O", 0.2034, 0.712, 0.9026], ["O", 0.5174, 0.1319, 0.7303], ["O", 0.3607, 0.867, 0.873], ["Ga", 0.0138, 0.5468, 0.6056], ["Al", 0.4655, 0.6734, 0.5661], ["O", 0.4777, 0.6601, 0.6169], ["O", 0.1158, 0.2604, 0.4571], ["O", 0.4204, 0.3168, 0.6899], ["O", 0.4565, 0.074, 0.66], ["O", 0.9584, 0.2152, 0.5397], ["O", 0.6947, 0.5344, 0.7892], ["Ga", 0.6208, 0.0703, 0.687], ["Al", 0.0756, 0.6358, 0.9211], ["O", 0.5473, 0.341, 0.8944], ["O", 0.7125, 0.3842, 0.682], ["Al", 0.3317, 0.8371, 0.5146], ["O", 0.9016, 0.892, 0.8253], ["O", 0.4624, 0.9416, 0.5977], ["O", 0.8947, 0.9289, 0.7395], ["O", 0.5015, 0.4558, 0.8265], ["Al", 0.4366, 0.9626, 0.9062], ["Al", 0.9308, 0.3864, 0.9429], ["O", 0.5336, 0.2116, 0.8224], ["O", 0.6116, 0.9294, 0.7157], ["O", 0.351, 0.3787, 0.4502], ["Ga", 0.5787, 0.909, 0.558], ["O", 0.1204, 0.2987, 0.7571], ["Ga", 0.7954, 0.921, 0.786], ["Al", 0.3847, 0.1603, 0.6997], ["Al", 0.761, 0.2892, 0.7268], ["Ga", 0.0766, 0.1778, 0.5024], ["O", 0.7116, 0.4887, 0.8835], ["O", 0.2383, 0.7368, 0.4882], ["O", 0.3848, 0.534, 0.8865], ["O", 0.5824, 0.9228, 0.8832], ["O", 0.6797, 0.6801, 0.6768], ["O", 0.5387, 0.7383, 0.8164], ["O", 0.3652, 0.8915, 0.4593], ["Al", 0.0438, 0.4569, 0.8546], ["O", 0.769, 0.1409, 0.7043], ["O", 0.8362, 0.6926, 0.4946], ["O", 0.7294, 0.3368, 0.5431], ["Ga", 0.1433, 0.6176, 0.6877], ["Al", 0.5233, 0.0914, 0.6074], ["Ga", 0.4539, 0.484, 0.5158], ["O", 0.8113, 0.9082, 0.6674], ["O", 0.2534, 0.7557, 0.8183], ["Ga", 0.7116, 0.3204, 0.6271], ["Ga", 0.1534, 0.6468, 0.7963], ["O", 0.989, 0.734, 0.8847], ["O", 0.3063, 0.3077, 0.8544], ["O", 0.1275, 0.9503, 0.861], ["Al", 0.5977, 0.3467, 0.8037], ["O", 0.2906, 0.7815, 0.5701], ["O", 0.6328, 0.6154, 0.9792], ["Ga", 0.6479, 0.7772, 0.8769], ["O", 0.2873, 0.9746, 0.5379], ["Al", 0.771, 0.9472, 0.6155], ["O", 0.4013, 0.9378, 0.7835], ["Al", 0.9501, 0.6084, 0.5166], ["Ga", 0.0343, 0.8317, 0.7442], ["Ga", 0.6247, 0.2192, 0.5234], ["O", 0.0957, 0.1649, 0.6079], ["O", 0.294, 0.3678, 0.6093], ["O", 0.213, 0.5655, 0.9586], ["O", 0.3635, 0.9776, 0.9529], ["O", 0.8786, 0.8813, 0.9862], ["Ga", 0.7268, 0.8156, 0.7044], ["O", 0.1982, 0.4508, 0.6893], ["Ga", 0.3317, 0.4638, 0.837], ["Al", 0.7781, 0.4909, 0.8318], ["O", 0.9578, 0.1166, 0.7972], ["Al", 0.8922, 0.3496, 0.558], ["O", 0.0195, 0.0674, 0.6796], ["O", 0.8925, 0.0126, 0.5954], ["O", 0.1276, 0.9348, 0.7724], ["Al", 0.3097, 0.9267, 0.5898], ["O", 0.3467, 0.5706, 0.5482], ["O", 0.9244, 0.5375, 0.8333], ["O", 0.7353, 0.7783, 0.7594], ["Al", 0.9461, 0.1477, 0.5918], ["O", 0.1586, 0.6027, 0.6273], ["O", 0.7094, 0.1506, 0.8804], ["O", 0.6571, 1.0, 0.8008], ["O", 0.9208, 0.5604, 0.6502], ["O", 0.7537, 0.7153, 0.8373], ["Al", 0.7086, 0.6084, 0.9297], ["O", 0.572, 0.5735, 0.544], ["O", 0.2409, 0.9699, 0.6356], ["O", 0.456, 0.1017, 0.8842], ["Al", 0.5409, 0.5, 0.8786], ["Ga", 0.7035, 0.4984, 0.5561], ["O", 0.8262, 0.2856, 0.9194], ["O", 0.735, 0.3397, 0.8304], ["Ga", 0.9041, 0.841, 0.9221], ["Ga", 0.5373, 0.9998, 0.7623], ["O", 0.0592, 0.0297, 0.4831], ["O", 0.5771, 0.6445, 0.8986], ["O", 0.3877, 0.1554, 0.5829], ["Al", 0.2148, 0.2753, 0.808], ["O", 0.4086, 0.7926, 0.6893], ["Ga", 0.3323, 0.6377, 0.9254], ["O", 0.3022, 0.0298, 0.7167], ["O", 0.6991, 0.48, 0.6123], ["Ga", 0.5019, 0.6747, 0.6701], ["Al", 0.2619, 0.0098, 0.7691], ["O", 0.0802, 0.7606, 0.697], ["Ga", 0.7644, 0.5529, 0.6579], ["O", 0.6222, 0.3312, 0.7501]]}, "structure_after_r2scan": {"lattice_angstrom": [[11.361, 0.0, 0.0], [0.0, 11.361, 0.0], [0.0, 0.0, 32.62]], "sites_fractional": [["Ge", 0.9847, 0.9869, 0.4361], ["Ge", 0.242, 0.2849, 0.4285], ["Ge", 0.9658, 0.4675, 0.4336], ["Ge", 0.2615, 0.7704, 0.4337], ["Ge", 0.4619, 0.0069, 0.4423], ["Ge", 0.7543, 0.2609, 0.4331], ["Ge", 0.4624, 0.474, 0.4239], ["Ge", 0.7934, 0.7573, 0.4454], ["Ge", 0.1142, 0.3901, 0.3852], ["Ge", 0.3597, 0.1291, 0.3924], ["Ge", 0.1179, 0.8757, 0.3919], ["Ge", 0.3687, 0.6333, 0.3885], ["Ge", 0.6173, 0.3677, 0.3888], ["Ge", 0.876, 0.1264, 0.3928], ["Ge", 0.6264, 0.8755, 0.4062], ["Ge", 0.8684, 0.6209, 0.3926], ["Ge", 0.998, 0.2479, 0.3471], ["Ge", 0.2445, 0.9981, 0.3479], ["Ge", 0.9973, 0.7445, 0.3486], ["Ge", 0.2483, 0.5075, 0.3452], ["Ge", 0.4938, 0.2421, 0.3471], ["Ge", 0.7456, 0.9966, 0.3523], ["Ge", 0.5077, 0.7586, 0.3511], ["Ge", 0.744, 0.4996, 0.3479], ["Ge", 0.125, 0.125, 0.3047], ["Ge", 0.375, 0.375, 0.3047], ["Ge", 0.125, 0.625, 0.3047], ["Ge", 0.375, 0.875, 0.3047], ["Ge", 0.625, 0.125, 0.3047], ["Ge", 0.875, 0.375, 0.3047], ["Ge", 0.625, 0.625, 0.3047], ["Ge", 0.875, 0.875, 0.3047], ["Ge", 0.0, 0.0, 0.2612], ["Ge", 0.25, 0.25, 0.2612], ["Ge", 0.0, 0.5, 0.2612], ["Ge", 0.25, 0.75, 0.2612], ["Ge", 0.5, 0.0, 0.2612], ["Ge", 0.75, 0.25, 0.2612], ["Ge", 0.5, 0.5, 0.2612], ["Ge", 0.75, 0.75, 0.2612], ["Ge", 0.125, 0.375, 0.2177], ["Ge", 0.375, 0.125, 0.2177], ["Ge", 0.125, 0.875, 0.2177], ["Ge", 0.375, 0.625, 0.2177], ["Ge", 0.625, 0.375, 0.2177], ["Ge", 0.875, 0.125, 0.2177], ["Ge", 0.625, 0.875, 0.2177], ["Ge", 0.875, 0.625, 0.2177], ["Ge", 0.0, 0.25, 0.1741], ["Ge", 0.25, 0.0, 0.1741], ["Ge", 0.0, 0.75, 0.1741], ["Ge", 0.25, 0.5, 0.1741], ["Ge", 0.5, 0.25, 0.1741], ["Ge", 0.75, 0.0, 0.1741], ["Ge", 0.5, 0.75, 0.1741], ["Ge", 0.75, 0.5, 0.1741], ["Ge", 0.125, 0.125, 0.1306], ["Ge", 0.375, 0.375, 0.1306], ["Ge", 0.125, 0.625, 0.1306], ["Ge", 0.375, 0.875, 0.1306], ["Ge", 0.625, 0.125, 0.1306], ["Ge", 0.875, 0.375, 0.1306], ["Ge", 0.625, 0.625, 0.1306], ["Ge", 0.875, 0.875, 0.1306], ["Ge", 0.0109, 0.9946, 0.0864], ["Ge", 0.2495, 0.2523, 0.0878], ["Ge", 0.004, 0.4969, 0.0872], ["Ge", 0.2535, 0.7463, 0.0866], ["Ge", 0.5061, 0.9939, 0.0858], ["Ge", 0.7597, 0.2426, 0.0856], ["Ge", 0.5052, 0.4943, 0.0879], ["Ge", 0.741, 0.7561, 0.0873], ["Ge", 0.1201, 0.3632, 0.042], ["Ge", 0.3769, 0.1211, 0.046], ["Ge", 0.1422, 0.8749, 0.0399], ["Ge", 0.3798, 0.6156, 0.0463], ["Ge", 0.6465, 0.3815, 0.043], ["Ge", 0.8948, 0.1229, 0.0423], ["Ge", 0.6165, 0.866, 0.0369], ["Ge", 0.8771, 0.6345, 0.0498], ["Ge", 0.0432, 0.2134, 0.9942], ["Ge", 0.2628, 0.0109, 0.9957], ["Ge", 0.9761, 0.7758, 0.0063], ["Ge", 0.2632, 0.4798, 0.0047], ["Ge", 0.4763, 0.2865, 0.0135], ["Ge", 0.7674, 0.9917, 0.0047], ["Ge", 0.5082, 0.7051, 0.9954], ["Ge", 0.7924, 0.4943, 0.004], ["O", 0.1983, 0.2169, 0.5332], ["Ga", 0.0159, 0.9902, 0.8203], ["O", 0.8711, 0.8904, 0.4515], ["O", 0.6864, 0.8287, 0.5853], ["Al", 0.8668, 0.01, 0.6967], ["Al", 0.6438, 0.675, 0.7932], ["O", 0.3799, 0.3786, 0.9871], ["O", 0.181, 0.5907, 0.7435], ["Al", 0.7925, 0.1141, 0.919], ["O", 0.0225, 0.3965, 0.582], ["O", 0.2239, 0.1887, 0.6721], ["O", 0.9892, 0.7177, 0.9567], ["O", 0.153, 0.5308, 0.8351], ["O", 0.0203, 0.2658, 0.9456], ["Ga", 0.1935, 0.6362, 0.5687], ["O", 0.0188, 0.5263, 0.4792], ["O", 0.8556, 0.3052, 0.7519], ["Ga", 0.1437, 0.2865, 0.5816], ["O", 0.8782, 0.9916, 0.9083], ["O", 0.445, 0.1053, 0.4864], ["O", 0.4082, 0.7351, 0.9554], ["O", 0.6433, 0.0409, 0.6321], ["Ga", 0.5307, 0.3852, 0.7053], ["Al", 0.4237, 0.2425, 0.866], ["Al", 0.1251, 0.0813, 0.6521], ["O", 0.9067, 0.3888, 0.9978], ["Ga", 0.3302, 0.91, 0.6727], ["O", 0.6742, 0.18, 0.4697], ["Al", 0.9729, 0.2563, 0.7802], ["O", 0.8371, 0.2621, 0.6055], ["O", 0.0335, 0.6304, 0.5557], ["Al", 0.2699, 0.3358, 0.6635], ["O", 0.7438, 0.7518, 0.9179], ["Ga", 0.5801, 0.0678, 0.8502], ["Ga", 0.9004, 0.7152, 0.832], ["O", 0.147, 0.1019, 0.9802], ["Ga", 0.3317, 0.1184, 0.527], ["O", 0.5181, 0.5269, 0.4698], ["O", 0.5828, 0.0595, 0.553], ["O", 0.8063, 0.5156, 0.9497], ["O", 0.2843, 0.401, 0.782], ["O", 0.4576, 0.3106, 0.5314], ["O", 0.4698, 0.7815, 0.5286], ["Al", 0.1887, 0.8217, 0.8684], ["Ga", 0.4156, 0.2939, 0.5858], ["Ga", 0.3863, 0.8121, 0.8235], ["O", 0.8572, 0.365, 0.4541], ["O", 0.8409, 0.4927, 0.544], ["O", 0.4701, 0.5288, 0.7005], ["O", 0.5467, 0.2422, 0.6126], ["O", 0.7163, 0.0794, 0.9648], ["O", 0.9961, 0.7084, 0.7845], ["O", 0.0086, 0.4814, 0.9061], ["Al", 0.1878, 0.4339, 0.7411], ["O", 0.0468, 0.3146, 0.8274], ["O", 0.2358, 0.1366, 0.7901], ["Al", 0.6855, 0.3067, 0.8844], ["O", 0.1831, 0.7055, 0.9042], ["O", 0.4966, 0.1174, 0.7293], ["O", 0.3398, 0.8616, 0.8756], ["Ga", 0.0056, 0.5485, 0.6063], ["Al", 0.4458, 0.6519, 0.5615], ["O", 0.4628, 0.6526, 0.6127], ["O", 0.1138, 0.2603, 0.4579], ["O", 0.404, 0.295, 0.6876], ["O", 0.4331, 0.0514, 0.6587], ["O", 0.9477, 0.2103, 0.5391], ["O", 0.6722, 0.5281, 0.7894], ["Ga", 0.5954, 0.0521, 0.6861], ["Al", 0.049, 0.6327, 0.9168], ["O", 0.5272, 0.3357, 0.895], ["O", 0.6772, 0.3326, 0.6802], ["Al", 0.3209, 0.8285, 0.5119], ["O", 0.8834, 0.885, 0.824], ["O", 0.4436, 0.9241, 0.597], ["O", 0.8823, 0.9161, 0.7395], ["O", 0.4828, 0.4502, 0.8271], ["Al", 0.4187, 0.9607, 0.9065], ["Al", 0.915, 0.3816, 0.9411], ["O", 0.5153, 0.2076, 0.8223], ["O", 0.5675, 0.9053, 0.7124], ["O", 0.3492, 0.3859, 0.4533], ["Ga", 0.5624, 0.8876, 0.5588], ["O", 0.1016, 0.3116, 0.754], ["Ga", 0.7787, 0.9141, 0.7843], ["Al", 0.3636, 0.1409, 0.6979], ["Al", 0.735, 0.2628, 0.7265], ["Ga", 0.0657, 0.174, 0.5011], ["O", 0.6913, 0.4845, 0.8836], ["O", 0.2303, 0.7298, 0.4844], ["O", 0.3648, 0.5301, 0.8863], ["O", 0.5621, 0.9187, 0.8821], ["O", 0.6439, 0.6794, 0.6718], ["O", 0.5208, 0.736, 0.8173], ["O", 0.3615, 0.8868, 0.458], ["Al", 0.0262, 0.4504, 0.8519], ["O", 0.7442, 0.1095, 0.7083], ["O", 0.8219, 0.6856, 0.4923], ["O", 0.7078, 0.3129, 0.5418], ["Ga", 0.1818, 0.6451, 0.6852], ["Al", 0.5044, 0.0751, 0.6061], ["Ga", 0.4253, 0.461, 0.5095], ["O", 0.789, 0.894, 0.668], ["O", 0.2361, 0.7504, 0.8203], ["Ga", 0.6917, 0.3056, 0.6251], ["Ga", 0.142, 0.6438, 0.7943], ["O", 0.9687, 0.7308, 0.8824], ["O", 0.2866, 0.3032, 0.8524], ["O", 0.1088, 0.9452, 0.8612], ["Al", 0.579, 0.3438, 0.8028], ["O", 0.2707, 0.7751, 0.5659], ["O", 0.6203, 0.608, 0.9783], ["Ga", 0.6276, 0.7723, 0.8752], ["O", 0.2773, 0.9674, 0.5343], ["Al", 0.7531, 0.9353, 0.6157], ["O", 0.3812, 0.9342, 0.7861], ["Al", 0.9303, 0.5967, 0.515], ["Ga", 0.0224, 0.8241, 0.7426], ["Ga", 0.603, 0.1937, 0.5195], ["O", 0.0752, 0.1577, 0.6072], ["O", 0.2773, 0.3521, 0.6086], ["O", 0.2121, 0.551, 0.9607], ["O", 0.3556, 0.9781, 0.955], ["O", 0.8705, 0.8797, 0.9846], ["Ga", 0.6959, 0.8051, 0.7029], ["O", 0.2026, 0.4531, 0.687], ["Ga", 0.3136, 0.4605, 0.8362], ["Al", 0.7569, 0.4865, 0.8317], ["O", 0.9476, 0.1116, 0.7953], ["Al", 0.8751, 0.3407, 0.5572], ["O", 0.9989, 0.054, 0.6785], ["O", 0.8722, 0.0037, 0.5954], ["O", 0.1119, 0.9251, 0.7737], ["Al", 0.291, 0.9194, 0.5865], ["O", 0.3233, 0.5563, 0.5439], ["O", 0.9038, 0.5312, 0.8327], ["O", 0.7116, 0.7724, 0.7578], ["Al", 0.9273, 0.1382, 0.59], ["O", 0.1517, 0.6055, 0.6249], ["O", 0.6877, 0.1449, 0.8805], ["O", 0.6388, 0.9918, 0.7989], ["O", 0.8885, 0.5922, 0.6394], ["O", 0.7357, 0.7082, 0.8361], ["Al", 0.6916, 0.6035, 0.9278], ["O", 0.5435, 0.5423, 0.544], ["O", 0.218, 0.9587, 0.6326], ["O", 0.4345, 0.098, 0.8835], ["Al", 0.5201, 0.4946, 0.879], ["Ga", 0.6792, 0.4717, 0.5505], ["O", 0.8072, 0.2821, 0.9186], ["O", 0.7148, 0.3353, 0.8307], ["Ga", 0.8833, 0.8378, 0.9206], ["Ga", 0.5162, 0.9868, 0.7615], ["O", 0.0514, 0.0257, 0.4827], ["O", 0.5575, 0.6402, 0.8982], ["O", 0.3699, 0.1373, 0.5819], ["Al", 0.1979, 0.2763, 0.8043], ["O", 0.3364, 0.7473, 0.6807], ["Ga", 0.3158, 0.6334, 0.9261], ["O", 0.2852, 0.0063, 0.7158], ["O", 0.6784, 0.4669, 0.6093], ["Ga", 0.4699, 0.6508, 0.6663], ["Al", 0.2433, 0.0026, 0.7685], ["O", 0.0816, 0.7668, 0.6956], ["Ga", 0.7348, 0.5909, 0.6384], ["O", 0.6023, 0.3202, 0.7506]]}, "definitions": "The barrier for holes is the channel's valence edge less the insulator's, and that for electrons is the insulator's conduction edge less the channel's. By our own rule, the glass's valence edge passes over one filled level for every 20 anions, which in oxides usually puts it 0.2 to 0.7 eV under the highest, and with nitrogen can put it further. Its conduction edge passes over up to as many empty levels that are spread over fewer than ten atoms.", "run_times": ["r²SCAN and HSE06 on the channel's crystal in our DFT code (8 atoms): 44 s on 16 vCPUs (Intel Xeon).", "melt, quench and vibrations of the glass with PET-MAD, 6 runs (125 atoms): 2,563 to 3,198 s each on 4 vCPUs (AMD EPYC).", "r²SCAN relaxation of the glass in our DFT code, 6 runs (125 atoms): 83 to 258 s each on 16 vCPUs (AMD EPYC).", "levels of the glass in our DFT code, once with HSE06 and twice with dielectric-dependent PBE0, 6 runs (125 atoms): 264 to 330 s each on 16 vCPUs (AMD EPYC).", "melt and quench of the insulator on the channel with PET-MAD, 10 runs (254 atoms): 1,251 to 1,963 s each on 16 vCPUs (AMD EPYC).", "r²SCAN relaxation of the stack in our DFT code, 10 runs (254 atoms): 256 to 722 s each on 16 vCPUs (AMD EPYC, Intel Xeon)."]}